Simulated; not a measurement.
{"fragment": "Si2", "formula": "Si2", "face": "Ir(211)", "about": "Part of a survey of atoms and small clusters of C, B, Si and P, some with N or O, which a precursor or co-reactant might leave in the thermal atomic layer deposition of Ir on itself. The slab was cut from the crystal at rev-vdW-DF2's lattice (a = 3.859 Å), and is 8.5 Å thick, with its lowest 50% of atoms held. It has (111) terraces three atoms wide, between (100) steps. In rev-vdW-DF2's tests of this slab with Cl, CO and an adatom, a finer k-mesh than the energies' moved an energy of adsorption by up to 0.008 eV (0.4%), a wider cell (where the site was the same) by 0.009 eV (0.5%), and more held layers by 0.02 eV (1.2%), where the percentages are of those energies' mean size.", "method": "Plane-wave PAW DFT. rev-vdW-DF2 made the structures and vibrations, from starts that learned potentials proposed, and r²SCAN+rVV10, optB88-vdW and RPBE are single points on those structures. optB88-vdW is close kin to rev-vdW-DF2, so their agreement shows little, and RPBE has no dispersion, so it binds large fragments too weakly. A star marks what is adsorbed. Each fragment is alone in its cell on a clean face, where a film that grows is crowded and rough. Energies are electronic, with no zero-point energy unless they say so. The slab is Ir72, with its lowest 36 atoms held, in a cell of 1.09 nm² by 22.5 Å, with a dipole correction. Its k-mesh is 2×2 shifted for structures and 3×3 shifted for energies, which are extrapolated from a Gaussian smearing of 0.2 eV. Each energy had a search for lower electronic states. rev-vdW-DF2's also tested for a magnet, and the other methods have spin only where it found one. Free molecules and solids were relaxed in rev-vdW-DF2 too, in cells and meshes of their own, and each method has one cutoff for them and the slab. Atoms count as bonded within 1.22 times the sum of their covalent radii plus 0.1 Å, and hollows of different stacking aren't told apart. Wavenumbers are with the slab held still, so by the reduced mass the stretch of a bond to one of its atoms is too low, by up to about half where that atom is much the lighter.", "search": "The learned potential PET-MAD relaxed 40 starts, which were made by docking it at random sites. It then tried 16 changes to the lowest. Another learned potential relaxed 48 more starts. DFT relaxed 3 of the proposed structures.", "known_errors": ["Against 9 binding energies of H, O and small molecules on Ru, Rh and Ir, derived from measurements, the mean absolute error was 0.33 eV (29% of the mean size) in rev-vdW-DF2, 0.49 (43%) in r²SCAN+rVV10, 0.33 (29%) in optB88-vdW and 0.29 (25%) in RPBE. In rev-vdW-DF2, all of them were too strong. RPBE's error is mostly that of NH₃ and two alkanes, which it binds too weakly or not at all. In rev-vdW-DF2, 7 differences between them of over 0.2 eV (0.61 on average) were 25% off, and 100% had the right sign. So rev-vdW-DF2 missed our pass mark (0.2 eV and 25%, with differences under 50% off and 85% right in sign). Trends between faces are barely tested. No measured case had a halogen, a precursor or a large ligand, or was on Mo or a compound.", "No measured case had B, Si, P, a bare cluster or a C–C scission, and the error in an energy of formation grows with each atom.", "A random 75 early fragments were searched again, about three times as hard and from another seed. In rev-vdW-DF2 that found a state over 0.1 eV lower (3% of a mean formation energy) in 6 of them, by at most 0.8 eV. The larger ones among them had had about 50 to 65 starts on PET-MAD, where later ones have 112."], "first_starts_that_became_something_else_on_PET-MAD": {"2 Si*": 24}, "formation_energy_eV": {"reaction": "2 SiH4(g) → Si2* + 4 H2(g)", "rev-vdW-DF2": -3.55, "r²SCAN+rVV10": -3.85, "optB88-vdW": -3.18, "RPBE": -2.79, "range": "1.06 eV, 32% of their mean size (0.67 eV without RPBE)", "signs": "agree"}, "formation_energy_per_atom_eV": {"rev-vdW-DF2": -1.77, "r²SCAN+rVV10": -1.92, "optB88-vdW": -1.59, "RPBE": -1.39}, "in_rev-vdW-DF2": {"bonded": "Si to 3 Ir; Si to 4 Ir", "bonds_to_the_slab_Å": {"Si1–Ir(s)": [2.35, 2.38, 2.79], "Si2–Ir(s)": [2.38, 2.42, 2.48, 2.48]}, "own_bonds_Å": {"Si1–Si2": 2.43}, "bader_charge_e": 1.53, "bader_charges_e": {"Si1": 0.74, "Si2": 0.79}, "work_function_eV": {"clean": 5.53, "with_it": 5.34}, "d_band_centre_of_the_bonded_atoms_when_clean_eV": -2.13, "largest_move_of_a_slab_atom_Å": 0.14, "wavenumbers_cm-1": "102 214 241 273 317 376", "structure_Å": "Si1 0.00 0.00 1.05; Si2 -0.16 -2.40 0.65; Ir(s) -0.92 -1.12 -1.34; Ir(s) -0.61 1.51 -0.64; Ir(s) 1.66 -0.28 -0.64; Ir(s) 1.24 -2.86 -1.34; Ir(s) -2.43 -2.95 0.03; Ir(s) -0.25 -4.70 0.04"}, "doubts": ["Some of these results are doubtful; see the notes after them."], "notes_on_the_results": {"doubts": ["In DFT 2 of its 3 starts didn't stay whole, and the lowest of those became 2 Si*, so this minimum may be a high and short-lived one, whose energy is no guide to how strongly the face binds it."]}, "run_times": ["a search for a fragment's poses with the learned potential PET-MAD (74 atoms): 121 s on 16 vCPUs (AMD EPYC).", "relaxations with a learned potential, and not DFT (74 atoms): 8 s on one shared H100.", "rev-vdW-DF2 relaxation of a slab, 4 runs (72 to 74 atoms): 37 to 128 s each on 16 vCPUs (AMD EPYC, Intel Xeon).", "rev-vdW-DF2 single point on a slab, with a search for lower electronic states, 3 runs (72 to 74 atoms): 26 to 309 s each on 16 vCPUs (AMD EPYC).", "r²SCAN+rVV10 single point on a slab, with a search for lower electronic states, 2 runs (72 to 74 atoms): 159 to 165 s each on 16 vCPUs (AMD EPYC).", "optB88-vdW single point on a slab, with a search for lower electronic states, 2 runs (72 to 74 atoms): 40 to 189 s each on 16 vCPUs (AMD EPYC, Intel Xeon).", "RPBE single point on a slab, with a search for lower electronic states, 2 runs (72 to 74 atoms): 42 to 47 s each on 16 vCPUs (AMD EPYC).", "rev-vdW-DF2 force constants of an adsorbate by finite differences in the DFT code (74 atoms): 191 s on 16 vCPUs (AMD EPYC)."]}